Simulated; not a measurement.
{"formula": "In7Sn2", "space_group": "P-31m", "property": "plasma frequency and Fermi velocity", "method": {"name": "r²SCAN", "program": "The DFT code and BoltzTraP2 26.3.1", "known_error": "In our tests on 28 metals, its plasma frequencies missed the measured ones by 13% in the median and were mostly too high, most of all in the magnets Fe and FeSn, at 1.7 and 2.6 times the measured."}, "notes": ["BoltzTraP2 interpolated the bands from 13718 irreducible k-points. The sums over the Fermi surface are at 300 K, without spin–orbit coupling. The plasma frequency is Drude's, unscreened. All electrons are taken to have one mean free path λ, which isn't calculated. Correlations that make electrons heavier are left out.", "The remaining notes are on the crystal's structure and ground state.", "r²SCAN puts grey tin, the reference for Sn, about 0.1 eV per atom too far below white tin, the metal (against the real difference in Mehl et al., arXiv:2010.07168). So a metal's formation energy can be about 0.1 eV too high for each Sn atom, as our fit to measured intermetallics also finds, with a wide scatter. That changes its energy above the hull only where elemental Sn is a competing phase."], "values": {"plasma_frequency_eV": 9.07, "rms_fermi_velocity_1e5_m_per_s": 13.3, "resistivity_times_mean_free_path_1e-16_ohm_m2": 8.22, "lowest_plasma_frequency_eV": 9.01, "highest_plasma_frequency_eV": 9.1, "resistivity_times_mean_free_path_along_best_axis_1e-16_ohm_m2": 8.09, "resistivity_times_mean_free_path_along_worst_axis_1e-16_ohm_m2": 8.48}, "structure": {"cell": {"a": 5.811, "c": 8.183}, "sites": [["In", "1a", 0, 0, 0], ["In", "6k", 0.3339, 0, 0.3345], ["Sn", "2c", "1/3", "2/3", 0]], "relaxed_in": "r²SCAN", "starting_structure": "a calculated one from the Alexandria database"}, "ground_state": {"method": "r²SCAN", "program": "dft", "energy_above_hull_meV_per_atom": 69, "magnetic_order": "none"}, "notes_on_the_results": {"notes": ["The plasma frequency is 9.10 eV in the ab plane and 9.01 along c, with a root mean square of 9.07.", "The resistivity times λ is 8.09 × 10⁻¹⁶ Ω m² in the ab plane and 8.48 along c, with a harmonic mean of 8.22."]}, "run_times": {"this_property": ["r²SCAN single point with band energies (9 atoms, 245 k-points, bands at 50 k-points): 9 s on 4 vCPUs (AMD EPYC).", "r²SCAN single point with band energies, 19 runs (9 atoms, 245 k-points): from 10 s (bands at 131 k-points) to 63 s (bands at 1,714 k-points) on 16 vCPUs (AMD EPYC), summing to 11 min.", "BoltzTraP2, band interpolation and Boltzmann transport, 4 runs (9 atoms, 12 bands): from 19 s (131 irreducible k-points) to 34 s (1,720 irreducible k-points) on 4 vCPUs (Intel Xeon), summing to 96 s.", "BoltzTraP2, band interpolation and Boltzmann transport, 2 runs (9 atoms, 12 bands): 91 s (4,928 irreducible k-points) and 12 min (13,718 irreducible k-points) on 32 vCPUs (AMD EPYC).", "Together these used 10 vCPU-hours."]}}